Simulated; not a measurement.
{"formula": "MnNi5Zn2", "space_group": "I4/mmm", "property": "electric field gradients and quadrupole couplings", "method": {"name": "r²SCAN", "program": "our DFT code", "known_error": "In our tests on 74 crystals, none a known magnet or with a U, 83 quadrupole couplings lay typically 10% from the measured ones, but small ones can be far off, and in four salts with nearly degenerate d orbitals Fe's Mössbauer splittings were mostly 1.6 to 3 times too large."}, "notes": ["The gradients are for atoms at rest. Vzz is the tensor's principal value of largest size. A coupling is the size of eQVzz/h, for the isotope's tabulated quadrupole moment Q (Stone, IAEA, INDC(NDS)-0833, 2021). A site's number counts its element's sites in the structure's order.", "The gradients are those of the magnetic state, whose order, uneven filling of the orbitals or slight distortion can give a site a gradient or an asymmetry that the structure's symmetry forbids. Where it makes a site's atoms differ, the largest is given. An NQR line leaves out the hyperfine field of that order, which would split it.", "The remaining notes are on the crystal's structure and ground state.", "r²SCAN can give a metal moments that are too large, or that the real one lacks, and can choose the wrong order."], "caution": "Some of these results are doubtful; see the notes after them.", "values": {"sites": {"Mn": {"Vzz_1e21_V_per_m2": -0.59, "asymmetry": 0.0, "Vzz_axis": "along c", "isotope": "55Mn", "quadrupole_coupling_size_MHz": 4.69, "highest_NQR_line_MHz": 1.41}, "Ni1": {"Vzz_1e21_V_per_m2": 1.85, "asymmetry": 0.0, "isotope": "61Ni", "quadrupole_coupling_size_MHz": 7.26, "highest_NQR_line_MHz": 3.63}, "Ni2": {"Vzz_1e21_V_per_m2": -1.02, "asymmetry": 0.35, "isotope": "61Ni", "quadrupole_coupling_size_MHz": 4.0, "highest_NQR_line_MHz": 2.04}, "Zn": {"Vzz_1e21_V_per_m2": -1.31, "asymmetry": 0.0, "isotope": "67Zn", "quadrupole_coupling_size_MHz": 3.87, "highest_NQR_line_MHz": 1.16}}}, "structure": {"cell": {"a": 3.654, "c": 13.666}, "sites": [["Mn", "2a", 0, 0, 0], ["Ni", "2b", 0, 0, 0.5], ["Ni", "8g", 0, 0.5, 0.1242], ["Zn", "4e", 0, 0, 0.2498]], "relaxed_in": "r²SCAN", "starting_structure": "a calculated one from the Alexandria database"}, "ground_state": {"method": "r²SCAN", "program": "our DFT code", "energy_above_hull_meV_per_atom": 38, "magnetic_order": "antiferromagnetic"}, "notes_on_the_results": {"notes": ["At Mn, a coarser mesh of k-points changes the gradient by 5%.", "By Löwdin's projections, Mn's d orbitals hold 5.69 electrons, and dxy + dx²−y² − (dxz + dyz)/2 − dz² is −0.01, with z along the axis of Vzz. These counts move charge from anions to cations, so they compare only between sites with like neighbours, and to about 0.03 electron. A positive imbalance makes Vzz more positive, but uneven p orbitals, which aren't counted, often outweigh it.", "The gradient at Ni1 and Ni2 is less sure than the known error says. In our repeats of gradients over 0.3 × 10²¹ V/m² that passed our other checks, our DFT code's and VASP's sizes differed by over a quarter at 17 of 48 sites of Ni and 12 of 44 of Ir, against 4% of all others.", "At Ni1, Ni2 and Zn, a coarser mesh of k-points may change the gradient by up to a quarter, or by 0.04 × 10²¹ V/m² where it is small."]}, "run_times": {"this_property": ["Our DFT code, r²SCAN single point with electric field gradients, 2 runs (16 atoms, spin-polarised): 54 s (484 k-points) and 83 s (972 k-points) on 16 vCPUs (AMD EPYC).", "Our DFT code, r²SCAN single point (16 atoms, 484 k-points, spin-polarised): 61 s on 16 vCPUs (AMD EPYC).", "Together these used 53 vCPU-minutes."]}}